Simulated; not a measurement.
{"formula": "CsCu2SnCl8", "space_group": "P-1", "property": "effective masses", "method": {"name": "r²SCAN+rVV10 without spin–orbit coupling or phonons, as the bare bands' conductivity masses, averaged over each edge's carriers at 300 K", "program": "The DFT code and BoltzTraP2 26.3.1"}, "notes": ["A carrier's mass is the harmonic mean over directions.", "The distance to the next band is the least at one k-point, among the states within 0.1 eV of the edge.", "The moments are held in their order, which a real crystal may have lost at 300 K. Another order, even of nearly the same energy, can halve or double a heavy mass.", "Values are capped at 50 mₑ. A heavier mass is only rough, and the interpolation's noise can make it far too light.", "The remaining notes are on the crystal's structure and ground state.", "r²SCAN binds monovalent Cu in halides too weakly against divalent Cu and the metal, by 0.3 to 0.5 eV for each Cu atom in our tests against measurement. So it makes the real CuCl, CuBr and CuI unstable, and halides with less Cu too stable.", "Without a U, the gap in r²SCAN+rVV10 of a compound with moments on an open d shell can be several times too narrow.", "r²SCAN+rVV10 can choose the wrong magnetic order, or give one to a crystal that really has none."], "caution": "Some of these results are doubtful; see the notes after them.", "structure": {"cell": {"a": 6.659, "b": 6.133, "c": 8.781, "alpha": 64.23, "beta": 84.12, "gamma": 71.87}, "sites": [["Cs", "1a", 0, 0, 0], ["Cu", "2i", 0.4361, 0.0359, 0.1647], ["Sn", "1b", 0, 0, 0.5], ["Cl", "2i", 0.1404, 0.2875, 0.2336], ["Cl", "2i", 0.2144, 0.6532, 0.447], ["Cl", "2i", 0.3016, 0.9631, 0.6656], ["Cl", "2i", 0.4351, 0.3067, 0.8847]], "relaxed_in": "r²SCAN+rVV10", "starting_structure": "a calculated one from the Alexandria database"}, "values": {"electron_mass_mₑ": "over 50", "electron_masses_by_direction_mₑ": {"at 13° from [10−1]": 37, "at 18° from the normal to the ac plane": "over 50", "at 11° from [111]": "over 50"}, "electron_density_of_states_mass_mₑ": 13, "effective_density_of_conduction_states_at_300_K_per_cm3": 1.1e+21, "distance_to_the_next_conduction_band_of_its_spin_eV": 1.35, "hole_mass_mₑ": 3.8, "hole_masses_by_direction_mₑ": {"along [10−1]": 1.3, "at 27° from the normal to the ac plane": 35, "at 15° from [110]": "over 50"}, "hole_density_of_states_mass_mₑ": 6.1, "effective_density_of_valence_states_at_300_K_per_cm3": 3.8e+20, "distance_to_the_next_valence_band_of_its_spin_eV": 0.45}, "ground_state": {"method": "r²SCAN+rVV10", "program": "dft", "energy_above_hull_meV_per_atom": 75, "magnetic_order": "antiferromagnetic", "kind_of_order_is_decided_in_this_method": false}, "notes_on_the_results": {"notes": ["Electrons: 37.3 mₑ at 13° from [10−1], 59 at 18° from the normal to the ac plane and 79 at 11° from [111], with a harmonic mean of 53. Their density-of-states mass, with all bands and valleys, is 12.7 mₑ. At the edge's own wavevector, the next band of its spin lies 1.60 eV higher. Among the states within 0.1 eV of the edge, that vertical distance falls to about 1.35 eV.", "Holes: 1.31 mₑ along [10−1], 35.4 at 27° from the normal to the ac plane and 240 at 15° from [110], with a harmonic mean of 3.76. Their density-of-states mass, with all bands and valleys, is 6.08 mₑ. At the edge's own wavevector, the next band of its spin lies 0.61 eV lower. Among the states within 0.1 eV of the edge, that vertical distance falls to about 0.45 eV.", "The gap of these bands, 0.35 eV, is well under HSE06's, 0.91, but HSE06 can overstate the gaps of such compounds, so either may be the nearer.", "The magnetic cell is twice as large as the crystal's primitive cell. That folds the bands, so the next band can be the same one, brought from another wavevector.", "The remaining notes are on the crystal's structure and ground state.", "The crystal's relaxation moved far from the starting structure.", "The crystal's strongest bonds, judged by their lengths, formed layers before its relaxation, and now form a three-dimensional network.", "The magnetic order is undecided, since the lowest states are too close to rank with confidence.", "The gap depends on the order: in r²SCAN+rVV10 and on the same k-points, another state, with a net moment of 1.0 μB per formula unit, has a gap that is 0.12 eV narrower."], "on_the_method": {"known_error": "We have no test on magnets or on bands as narrow as its electrons' and holes', whose masses depend strongly on the functional, and whose real carriers often hop as small polarons."}}, "run_times": {"this_property": ["r²SCAN+rVV10 single point with band energies, 5 runs (24 atoms, 72 k-points, spin-polarised): from 51 s (bands at 50 k-points) to 3.4 min (bands at 294 k-points) on 16 vCPUs (Intel Xeon), summing to 12 min.", "BoltzTraP2, band interpolation and Boltzmann transport (24 atoms, 4 bands, 570 irreducible k-points): 5 s on 4 vCPUs (AMD EPYC).", "Together these used 3.3 vCPU-hours."]}}